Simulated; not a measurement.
{"formula": "PoI", "space_group": "C2/m", "property": "Bader charges", "method": {"name": "r²SCAN+rVV10, with Bader's analysis of the density", "program": "our DFT code", "known_error": "In our tests on over 100 crystals, our DFT code's and VASP's mean charges of an element differed by 0.01 e in the median, and by about 0.3 e at most, in perchlorates, where our DFT code's match a calculation with all the electrons."}, "notes": ["Sites are numbered by element in the order of the structure's list, and are given only where an element's atoms differ by 0.05 e or more.", "A Bader charge is not an oxidation state: in a salt it's usually smaller, and in an alloy it also counts how the atoms share the space.", "Our own script averages the atoms' charges, and gives any maximum of the density on a bond between two like atoms of a non-metal or metalloid to those atoms.", "The values leave out spin–orbit coupling.", "The remaining notes are on the crystal's structure and ground state.", "Nearly all the compounds of Po from which the hull is built are copies of like elements' compounds, so a missing competing phase is likelier than usual.", "The ground state's two gaps alone don't show whether spin–orbit coupling has inverted the bands.", "Without spin–orbit coupling, the gap in r²SCAN+rVV10 of a compound of Pb, Bi or Po can be far wider than the real one, as it is in PbTe and Bi₂Te₃.", "With spin–orbit coupling a gap in r²SCAN+rVV10 is usually too narrow, unless the bands are inverted, so it needn't be nearer the real one than the gap without."], "structure": {"cell": {"a": 15.79, "b": 4.347, "c": 12.685, "beta": 131.05}, "sites": [["Po", "4i", 0.1095, 0, 0.3125], ["Po", "4i", 0.2366, 0, 0.6543], ["I", "4i", 0.3374, 0, 0.9438], ["I", "4i", 0.4616, 0, 0.3132]], "relaxed_in": "r²SCAN+rVV10", "starting_structure": "a guess, made by putting other elements into another crystal's structure, with its cell estimated from like compounds, by learned potentials and a fit to DFT's volumes"}, "values": {"mean_charges_e": {"Po": 0.34, "I": -0.34}, "charges_of_unlike_sites_e": {"I1": -0.29, "I2": -0.39}, "mean_basin_volumes_Å3": {"Po": 35.5, "I": 46.5}}, "ground_state": {"method": "r²SCAN+rVV10", "program": "our DFT code", "energy_above_hull_meV_per_atom": 12, "magnetic_order": "none"}, "run_times": {"this_property": ["Our DFT code, r²SCAN+rVV10 single point with Bader charges (8 atoms, 120 k-points): 54 s on 4 vCPUs (Intel Xeon)."]}}